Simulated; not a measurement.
{"series": "Guests in place of Al at the metastable form of the coincidence interface of NiAl(110) with N-terminated wurtzite AlN(000-1)", "what_changes": "the guest", "about": "These values are gathered from the members' own records, and the series may have further members that aren't given here. A pair of members is compared in the methods that have both. The methods disagree on it if two put it in opposite orders, each by more than any stated margin, and it's otherwise too close to tell if one is within that margin. Signs are counted likewise. A percentage is null where the mean size is within the margin. Agreement between methods doesn't show that they're right.", "quantities": [{"quantity": "segregation energy, in eV: the guest's lowest form at the interface less its lowest in the bulk, so negative where it's bound", "methods_and_checks": ["r²SCAN relaxations, from a learned potential's search, with the other methods as single points on those structures, scaled to their own lattices. They're at 0 K, with one guest in a small periodic cell. A guest is kept to its named sort of site, in the bulk too, though it may prefer another. In our tests on 6 cases at interfaces, twice the area moved the lowest segregation energy by 0.04 eV on average (8% of the mean size, and at most 0.11 eV), and the change in the work of separation by 0.07 eV on average (8% of the mean size, and at most 0.18 eV). Harder searches on other potentials found a form over 0.05 eV lower, in the bulk or at the interface, in none of 20 random cases, and on the faces in 4 of 20. None of those tests had a compound wire or SiO2. Too few measurements could be compared to pass or fail our segregation energies at interfaces. Against the only one, a loosely measured enthalpy at Al's interface with Al₂O₃, r²SCAN bound the guest too weakly, by 57% of the measured size. The clean interface already has Ni near a site of the crystal's Al (0.9 Å from the plane). Sites here are named by their atoms in the clean cell. So a guest or vacancy in such an atom's place is really on the other sublattice, and its binding includes that antisite's removal, while the other element in its place restores the crystal's order."], "members": [{"member": "S in place of Al", "note": "The clean interface is only metastable. ", "r²SCAN": -2.07, "PBEsol": -1.56, "RPBE": -1.78}, {"member": "Cl in place of Al", "note": "The clean interface is only metastable. ", "r²SCAN": -2.84, "PBEsol": -2.34, "RPBE": -2.33}, {"member": "Ni in place of Al", "note": "The clean interface is only metastable. ", "r²SCAN": -0.55, "PBEsol": -0.51, "RPBE": -0.49}], "agreement": {"margin": 0.05, "all methods": {"on_each_member's_sign": {"agree": 3, "disagree": 0}, "on_each_pair's_order": {"agree": 3, "disagree": 0}}, "PBEsol against r²SCAN": {"on_each_member's_sign": {"agree": 3, "disagree": 0}, "on_each_pair's_order": {"agree": 3, "disagree": 0}, "mean_difference": 0.35, "mean_absolute_difference_as_percent_of_the_mean_size": 19.2, "mean_absolute_difference_in_changes_between_members_as_percent_of_their_mean_size": 20.5}, "RPBE against r²SCAN": {"on_each_member's_sign": {"agree": 3, "disagree": 0}, "on_each_pair's_order": {"agree": 3, "disagree": 0}, "mean_difference": 0.287, "mean_absolute_difference_as_percent_of_the_mean_size": 15.8, "mean_absolute_difference_in_changes_between_members_as_percent_of_their_mean_size": 19.7}}}, {"quantity": "change in the ideal work of separation, in eV for each guest, when the interface is parted into two free faces, with the guest on the face of the wire", "methods_and_checks": ["r²SCAN relaxations, from a learned potential's search, with the other methods as single points on those structures, scaled to their own lattices. They're at 0 K, with one guest in a small periodic cell. A guest is kept to its named sort of site, in the bulk too, though it may prefer another. In our tests on 6 cases at interfaces, twice the area moved the lowest segregation energy by 0.04 eV on average (8% of the mean size, and at most 0.11 eV), and the change in the work of separation by 0.07 eV on average (8% of the mean size, and at most 0.18 eV). Harder searches on other potentials found a form over 0.05 eV lower, in the bulk or at the interface, in none of 20 random cases, and on the faces in 4 of 20. None of those tests had a compound wire or SiO2. This sort missed its lab check, of the sign of a guest's effect on adhesion. With the guest in the lowest form that counted on either face, r²SCAN (in some cases r²SCAN+rVV10) had the right sign in 12 of 13 cases where it lowers a measured adhesion, and in 6 of 11 where it raises one (3 of 11 before we found values on oxides' faces unsound, and stopped counting them). With the guest kept on the wire's face those were 9 of 13 and 9 of 11. Most of the measurements are loose, and a bare face can be far more reactive than a real one. The clean interface already has Ni near a site of the crystal's Al (0.9 Å from the plane). Sites here are named by their atoms in the clean cell. So a guest or vacancy in such an atom's place is really on the other sublattice, and its binding includes that antisite's removal, while the other element in its place restores the crystal's order."], "members": [{"member": "S in place of Al", "note": "The clean interface is only metastable. In r²SCAN, PBEsol and RPBE, on the faces, the cell without the guest is magnetic, and the guest can change its moments. The clean NiAl parts more easily within itself, so this isn't where the joint would break, and its own atoms may also gain by staying on the other face. So its faces are metastable, and the value of a guest that disturbs them is unsure by up to about 0.6 eV.", "r²SCAN": -1.67, "PBEsol": -1.55, "RPBE": -1.69}, {"member": "Cl in place of Al", "note": "The clean interface is only metastable. In r²SCAN, PBEsol and RPBE, on the faces, the cell without the guest is magnetic, and the guest can change its moments. The clean NiAl parts more easily within itself, so this isn't where the joint would break, and its own atoms may also gain by staying on the other face. So its faces are metastable, and the value of a guest that disturbs them is unsure by up to about 0.6 eV.", "r²SCAN": -2.86, "PBEsol": -2.7, "RPBE": -3.04}, {"member": "Ni in place of Al", "note": "The clean interface is only metastable. In r²SCAN, PBEsol and RPBE, on the faces, the cell without the guest is magnetic, and the guest can change its moments. The clean NiAl parts more easily within itself, so this isn't where the joint would break, and its own atoms may also gain by staying on the other face. So its faces are metastable, and the value of a guest that disturbs them is unsure by up to about 0.6 eV.", "r²SCAN": 0.23, "PBEsol": 0.19, "RPBE": 0.18}], "agreement": {"margin": 0.05, "all methods": {"on_each_member's_sign": {"agree": 3, "disagree": 0}, "on_each_pair's_order": {"agree": 3, "disagree": 0}}, "PBEsol against r²SCAN": {"on_each_member's_sign": {"agree": 3, "disagree": 0}, "on_each_pair's_order": {"agree": 3, "disagree": 0}, "mean_difference": 0.08, "mean_absolute_difference_as_percent_of_the_mean_size": 6.7, "mean_absolute_difference_in_changes_between_members_as_percent_of_their_mean_size": 6.5}, "RPBE against r²SCAN": {"on_each_member's_sign": {"agree": 3, "disagree": 0}, "on_each_pair's_order": {"agree": 3, "disagree": 0}, "mean_difference": -0.0833, "mean_absolute_difference_as_percent_of_the_mean_size": 5.3, "mean_absolute_difference_in_changes_between_members_as_percent_of_their_mean_size": 5.2}}}]}